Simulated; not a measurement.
{"formula": "Sc4GeCAs", "space_group": "I4mm", "property": "relaxed structure and formation energy", "method": {"name": "r²SCAN", "program": "dft", "known_error": "On alloys and other crystals with few anions or none in our tests, it missed measured formation enthalpies by 0.05 eV per atom and volumes by 1.5% on average. Its competing phases and elements may have used any of our builds. Put on one zero, their energies agreed within 0.13 meV per atom in nine of ten, but about one magnetic run in fifty ended in another state."}, "notes": ["A learned potential took the relaxation's first steps, and DFT finished it. No distortion of lower symmetry was looked for, except any that an order of spins or orbitals brings, so the crystal may be unstable against one.", "The hull is built from a list of measured and predicted phases of these elements, in the same method. Most of those were relaxed by a learned potential and then loosely by DFT, which in a few left the potential's cell as it was.", "In our tests the cohesive energies of 22 transition metals missed by 0.4 eV per atom on average, and a compound carries its elements' errors in proportion.", "The states at the Fermi level are averaged over about 0.1 eV.", "A label such as Sc1 counts that element's sites, in the structure's order.", "Our list of phases has no other structure of this formula, so none was compared."], "values": {"formation_energy_eV_per_atom": -1.002, "energy_above_hull_meV_per_atom": 61, "cohesive_energy_eV_per_atom": 5.36, "band_gap_eV": 0.0, "states_at_fermi_level_per_eV_per_atom": 0.64, "unenhanced_sommerfeld_coefficient_mJ_per_K2_per_mol_of_atoms": 1.51, "density_g_per_cm3": 4.28, "volume_Å3_per_atom": 18.83, "magnetic_order": "none", "dimensions_of_bonding": 3, "is_polar": true, "nearest_neighbours_Å": {"Sc–C": 2.17, "Sc–As": 2.75, "Sc–Ge": 2.76}, "neighbours": {"Sc1": "1 C at 2.34 Å, 1 As at 2.75 Å (C–Sc–As 180°), 4 Ge at 3.08 Å and 4 Sc at 3.14 Å", "Sc2": "1 C at 2.25 Å, 1 Ge at 2.76 Å, 4 As at 3.08 Å and 4 Sc at 3.17 Å", "Sc3": "2 C at 2.17 Å (177° apart), 2 Ge at 2.91 Å, 2 As at 2.95 Å and 8 Sc (4 at 3.06, 2 at 3.14 and 2 at 3.17 Å)", "Ge": "9 Sc (1 at 2.76, 4 at 2.91 and 4 at 3.08 Å)", "C": "6 Sc (4 at 2.17, 1 at 2.25 and 1 at 2.34 Å) [CSc₆ octahedron]", "As": "9 Sc (1 at 2.75, 4 at 2.95 and 4 at 3.08 Å)"}, "lowest_mixture_of_other_formulas": [{"formula": "Sc3GeC", "space_group": "Pm-3m", "share_of_atoms": 0.714, "formation_energy_eV_per_atom": -0.851, "structure_is_by_analogy": true}, {"formula": "ScAs", "space_group": "Fm-3m", "share_of_atoms": 0.286, "formation_energy_eV_per_atom": -1.593, "structure_is_from": "the Materials Project"}], "energy_above_that_mixture_meV_per_atom": 61}, "structure": {"cell": {"a": 4.333, "c": 14.041}, "sites": [["Sc", "2a", 0, 0, 0], ["Sc", "2a", 0, 0, 0.3266], ["Sc", "4b", 0, 0.5, 0.162], ["Ge", "2a", 0, 0, 0.5233], ["C", "2a", 0, 0, 0.1663], ["As", "2a", 0, 0, 0.8045]], "relaxed_in": "r²SCAN", "before_relaxation": {"source": "a calculated one from the Alexandria database", "space_group": "I4mm", "cell": {"a": 4.349, "c": 14.094}, "sites": [["Sc", "2a", 0, 0, 0], ["Sc", "2a", 0, 0, 0.3259], ["Sc", "4b", 0, 0.5, 0.162], ["Ge", "2a", 0, 0, 0.523], ["C", "2a", 0, 0, 0.1653], ["As", "2a", 0, 0, 0.804]]}}, "notes_on_the_results": {"notes": ["Through its 1 C and 1 As, Sc1 shares corners with 13 Sc (Sc–C/As–Sc 84 to 180°). Through its 1 C and 4 As, Sc2 shares faces with 4 Sc, edges with 4 Sc, and corners with 17 Sc (Sc–As/C–Sc 84 to 180°). Through its 2 C and 2 As, Sc3 shares faces with 2 Sc, edges with 4 Sc, and corners with 12 Sc (Sc–C/As–Sc 88 to 177°). That count leaves out Ge.", "The formation energy is relative to hcp Sc (ferromagnetic in r²SCAN, unlike the real metal; the moments lower that metal by about 40 meV per Sc atom), diamond Ge, graphite and black As (not its usual form).", "No lower state came from starting with parallel or opposed spins."]}, "run_times": {"relaxation_and_ground_state": ["The learned potential PET-MAD, first guess at the structure, which DFT may not use (7 atoms): 14 s on 4 vCPUs (Intel Xeon).", "r²SCAN single point, 12 runs: from 8 s (7 atoms, 243 k-points, light settings) to 41 s (14 atoms, 128 k-points, spin-polarised, light settings) on 4 vCPUs (AMD EPYC), summing to 4.2 min.", "r²SCAN relaxation (7 atoms, 288 k-points, 6 steps): 26 s on 4 vCPUs (AMD EPYC).", "r²SCAN single point with band energies (7 atoms, 400 k-points, bands at 172 k-points): 30 s on 4 vCPUs (AMD EPYC).", "Together these used 22 vCPU-minutes."]}}